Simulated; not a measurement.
{"step": "Al(C2H5)3Cl* + NiCl* → Al(C2H5)2Cl* + Ni(C2H5)Cl*", "face": "Ni₂Al₃(10-11)", "about": "Part of a network of reactions for the thermal atomic layer deposition of Ni2Al3 on itself. The slab was cut from the crystal at rev-vdW-DF2's lattice (a = 4.023, c = 4.895 Å), and is 8.5 Å thick, with its lowest 56% of atoms held and Al outermost. In rev-vdW-DF2 it had the lowest surface energy of 27 endings of 9 low-index faces that aren't polar, each in its smallest cell, at chemical potentials midway between those of the film's equilibria with its two neighbouring solids. In rev-vdW-DF2's tests of this slab with Cl, CO and an adatom, a finer k-mesh than the energies' moved an energy of adsorption by up to 0.01 eV (0.9%), a wider cell (where the site was the same) by 0.01 eV (0.9%), and more held layers by 0.04 eV (2.9%), where the percentages are of those energies' mean size.", "method": "Plane-wave PAW DFT in our DFT code. rev-vdW-DF2 made the structures and vibrations, from starts that learned potentials proposed, and r²SCAN+rVV10, optB88-vdW and RPBE are single points on those structures. optB88-vdW is close kin to rev-vdW-DF2, so their agreement shows little, and RPBE has no dispersion, so it binds large fragments too weakly. A star marks what is adsorbed. Each fragment is alone in its cell on a clean face, where a film that grows is crowded and rough. Energies are electronic, with no zero-point energy unless they say so. The slab is Al96Ni48, with its lowest 80 atoms held, in a cell of 1.93 nm² by 27.5 Å, with a dipole correction. Its k-mesh is 2×2 shifted for structures and 3×3 for energies, which are extrapolated from a Gaussian smearing of 0.2 eV. Each energy had a search for lower electronic states. rev-vdW-DF2's also tested for a magnet, and the other methods have spin only where it found one. Wavenumbers are with the slab held still, so by the reduced mass the stretch of a bond to one of its atoms is too low, by up to about half where that atom is much the lighter. Reactants and products are each at their lowest found, and apart, from runs that aren't among those timed here. Atoms count as bonded within 1.22 times the sum of their covalent radii plus 0.1 Å, and hollows of different stacking aren't told apart.", "search": "The learned potential PET-MAD began 18 scans and 40 guesses with the bonds half made, and refined the lowest, which it also tried at 24 other places. Another learned potential climbed from 32 copies of the lowest tops. DFT tried 2 of the lowest paths, and a lower one may exist. Moves between sites and conformers are taken to be faster than the step. One calculator jumped between all these structures, which is the likely cause of any warning on its trajectory's energy.", "known_errors": ["Against 15 barriers of small molecules on Ru, Rh, Ir and NiAl, derived from measurements (three are those of functionals that match molecular beams, one of them RPBE), the mean absolute error was 0.41 eV (46% of the mean size) in rev-vdW-DF2, 0.50 (55%) in r²SCAN+rVV10, 0.35 (39%) in optB88-vdW and 0.16 (18%) in RPBE. On average rev-vdW-DF2 put the 7 from the gas 0.56 eV (77%) too low, the 5 splittings on the surface 0.29 eV (31%) too low and the 3 recombinations 0.28 eV (22%) too high. In rev-vdW-DF2, 29 differences between them of over 0.2 eV (0.87 on average) were 58% off, and 86% had the right sign. So rev-vdW-DF2 missed our pass mark (0.2 eV and 25%, with differences under 50% off and 85% right in sign). RPBE met it. Trends between faces are barely tested. No measured case had a halogen, a precursor or a large ligand, or was on Mo or a silicide.", "In all 26 whole reactions that were checked against tabulated enthalpies (of metal halides, carbonyls and RuO₄), all four methods put the way from the gaseous precursor to the film too far uphill, by a mean 1.6 to 1.9 eV a molecule (47% to 57% of the mean size). Their spread doesn't show this error, and how it's shared among the steps is unknown.", "A random 162 steps were searched again on PET-MAD alone, about three times as hard and from another seed. In rev-vdW-DF2 its top was over 0.1 eV lower (about 14% of a typical barrier) in 24, and that much higher in 11. Only 10 of the lower ones were converged saddles that lead to the products, and those were at most 0.5 eV lower.", "As a test of the program alone, VASP made r²SCAN+rVV10 single points on the same structures for 1099 steps of smaller fragments without spin. Its barriers differed from our DFT code's by a mean 0.004 eV (0.6% of their mean size), and by at most 0.03."], "outcome": "The top is a saddle that was converged on DFT's forces, with a negative curvature along its mode. DFT relaxations from its two sides gave the structures before and after it. Those could stop at 0.05 eV/Å, so either may be a shelf and no true minimum.", "top_above_the_reactants_eV": {"r²SCAN+rVV10": 1.15, "optB88-vdW": 1.15, "RPBE": 1.41}, "reaction_energy_eV": {"rev-vdW-DF2": -0.37, "r²SCAN+rVV10": -0.38, "optB88-vdW": -0.35, "RPBE": -0.32, "range": "0.06 eV, 17% of their mean size (0.03 eV without RPBE)", "signs": "agree"}, "rates": {"about": "By transition-state theory, at kT/h over the highest in free energy of the top and the two sides, with no tunnelling, diffusion or count of equivalent paths. Where two fragments meet, a constant is per site, and is to be multiplied by both coverages. The adsorbate's atoms vibrate harmonically on a rigid slab, with imaginary modes and those under 50 cm⁻¹ raised to that, which understates the entropy of what is loosely bound.", "°C": [200, 300, 400], "forward": {"rev-vdW-DF2_zero_point_change_to_the_top_eV": -0.05, "rev-vdW-DF2_prefactor_over_the_top_at_300_°C_per_s": "1.1e+12", "log10_rate_constant_per_s": {"rev-vdW-DF2": [0.8, 2.8, 4.2], "r²SCAN+rVV10": [0.3, 2.4, 3.8], "optB88-vdW": [0.3, 2.3, 3.8], "RPBE": [-2.5, 0.1, 1.8], "range": [3.3, 2.7, 2.4], "range_without_RPBE": [0.5, 0.5, 0.4]}}, "backward": {"rev-vdW-DF2_zero_point_change_to_the_top_eV": 0.01, "rev-vdW-DF2_prefactor_over_the_top_at_300_°C_per_s": "6.8e+11", "log10_rate_constant_per_s": {"rev-vdW-DF2": [-4.0, -1.2, 0.7], "r²SCAN+rVV10": [-4.6, -1.8, 0.2], "optB88-vdW": [-4.3, -1.5, 0.4], "RPBE": [-6.8, -3.5, -1.3], "range": [2.8, 2.3, 2.0], "range_without_RPBE": [0.6, 0.6, 0.5]}}}, "in_rev-vdW-DF2": {"apart": {"Al(C2H5)3Cl*": "C to 1 Al; Cl to 1 Al", "NiCl*": "Ni to 4 Al; Cl to 1 Al", "Al(C2H5)2Cl*": "Al to 1 Al; Cl to 1 Al", "Ni(C2H5)Cl*": "Ni to 4 Al; C to 1 Al; Cl to 1 Al"}, "along_the_path": {"before": {"eV_against_the_top_on_the_structures_mesh": -0.78, "parting_Al1–C16_Å": 2.02, "forming_C16–Ni24_Å": 2.4, "bonded": "Cl to 1 Al (×2); Ni to 4 Al"}, "top": {"eV_against_the_top_on_the_structures_mesh": 0.0, "parting_Al1–C16_Å": 3.05, "forming_C16–Ni24_Å": 2.13, "bonded": "C to 1 Al; Cl to 1 Al (×2); Ni to 4 Al"}, "after": {"eV_against_the_top_on_the_structures_mesh": -0.71, "parting_Al1–C16_Å": 3.99, "forming_C16–Ni24_Å": 2.11, "bonded": "Al to 1 Al; C to 1 Al; Cl to 1 Al (×2); Ni to 4 Al"}}, "at_the_top": {"bonds_to_the_slab_Å": {"C16–Al(s)": [2.17], "Cl23–Al(s)": [2.44], "Ni24–Al(s)": [2.34, 2.36, 2.37, 2.41], "Cl25–Al(s)": [2.33]}, "own_bonds_Å": {"Al1–C2": 1.98, "C2–C5": 1.53, "Al1–C9": 1.98, "C9–C12": 1.52, "C16–C19": 1.53, "Al1–Cl23": 2.3, "C16–Ni24": 2.13, "Ni24–Cl25": 2.37}, "bader_charge_e": -3.07, "bader_charges_e": {"Al1": 2.06, "C2": -0.65, "C5": 0.04, "C9": -0.66, "C12": 0.03, "C16": -0.54, "C19": 0.02, "Cl23": -0.9, "Ni24": -1.34, "Cl25": -0.74}, "work_function_eV": {"clean": 3.88, "with_it": 3.89}, "largest_move_of_a_slab_atom_Å": 0.29, "wavenumbers_cm-1": "65i 29 42 53 61 75 78 94 98 105 111 115 130 133 157 170 178 183 200 205 231 243 256 258 272 281 301 396 539 551 582 597 614 895 908 912 923 942 955 993 998 1016 1097 1158 1160 1178 1212 1221 1299 1335 1349 1369 1387 1398 1420 1429 1439 1440 1441 1452 2545 2718 2855 2886 2892 2906 2913 2930 2938 2939 2964 2966 2971 2975 2994", "structure_Å": "Al1 0.00 0.00 3.47; C2 -0.32 -1.32 4.91; H3 0.64 -1.79 5.18; H4 -0.57 -0.69 5.79; C5 -1.42 -2.38 4.74; H6 -2.40 -1.92 4.59; H7 -1.49 -3.04 5.62; H8 -1.24 -3.03 3.86; C9 0.95 1.65 4.02; H10 2.01 1.36 4.16; H11 0.55 1.81 5.04; C12 0.86 2.95 3.22; H13 1.40 3.78 3.70; H14 1.32 2.82 2.22; H15 -0.18 3.27 3.07; C16 1.44 -2.42 2.30; H17 0.63 -2.90 2.92; H18 1.09 -1.36 2.18; C19 2.77 -2.45 3.06; H20 3.36 -1.55 2.84; H21 2.63 -2.50 4.15; H22 3.37 -3.33 2.78; Cl23 -2.07 0.17 2.49; Ni24 0.45 -4.09 1.43; Cl25 1.95 -5.67 2.36; Al(s) 1.50 -2.42 0.13; Al(s) -1.99 -0.07 0.06; Al(s) -0.71 -5.69 0.05; Al(s) -1.16 -3.07 0.01; Al(s) 1.98 -5.22 0.07"}}, "notes": ["Whatever has over nine atoms other than H is in a wider cell than the rest. Each energy is taken against its own cell's clean slab."], "run_times": ["a search for a fragment's poses with the learned potential PET-MAD (167 atoms): 2,384 s on 16 vCPUs (Intel Xeon).", "a search for a step's saddles with the learned potential PET-MAD (169 atoms): 3,991 s on 16 vCPUs (AMD EPYC).", "rev-vdW-DF2 search for a saddle and its ends in our DFT code, with the learned potential PET-MAD choosing the steps (169 atoms): 3,565 s on 16 vCPUs (Intel Xeon).", "rev-vdW-DF2 relaxation of a slab in our DFT code (144 atoms): 128 s on 16 vCPUs (Intel Xeon).", "rev-vdW-DF2 single point on a slab in our DFT code, with a search for lower electronic states, 2 runs (144 atoms): 99 to 707 s each on 16 vCPUs (AMD EPYC, Intel Xeon).", "r²SCAN+rVV10 single point on a slab in our DFT code, with a search for lower electronic states, 2 runs (144 to 169 atoms): 380 to 973 s each on 16 vCPUs (Intel Xeon).", "optB88-vdW single point on a slab in our DFT code, with a search for lower electronic states, 2 runs (144 to 169 atoms): 102 to 165 s each on 16 vCPUs (AMD EPYC, Intel Xeon).", "RPBE single point on a slab in our DFT code, with a search for lower electronic states, 2 runs (144 to 169 atoms): 76 to 136 s each on 16 vCPUs (AMD EPYC).", "searches for saddles and their ends with a learned potential, and not DFT (169 atoms): 35 s on one shared H100.", "a run of our DFT code that needed more memory (169 atoms): 347 s on 16 vCPUs (AMD EPYC).", "rev-vdW-DF2 single point on a slab in our DFT code, with a search for lower electronic states (169 atoms): 547 s on 32 vCPUs (Intel Xeon).", "rev-vdW-DF2 force constants of an adsorbate by finite differences in our DFT code, 5 runs (169 atoms): 942 to 2,491 s each on 16 vCPUs (AMD EPYC, Intel Xeon)."]}